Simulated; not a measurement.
{"formula": "Hf2PtP", "space_group": "P2_1/m", "property": "relaxed structure and formation energy", "method": {"name": "r²SCAN", "program": "dft", "known_error": "On compounds other than oxides and halides in our tests, it missed measured formation enthalpies by 0.06 eV per atom and volumes by 1.6% on average. Its competing phases and elements may have used any of our builds. Put on one zero, their energies agreed within 0.13 meV per atom in nine of ten, but about one magnetic run in fifty ended in another state."}, "notes": ["A learned potential took the relaxation's first steps, and DFT finished it. No distortion of lower symmetry was looked for, except any that an order of spins or orbitals brings, so the crystal may be unstable against one.", "The values with spin–orbit coupling rest on a further run, with no atom moved. All the others leave it out.", "The hull is built from a list of measured and predicted phases of these elements, in the same method. Most of those were relaxed by a learned potential and then loosely by DFT, which in a few left the potential's cell as it was.", "In our tests the cohesive energies of 22 transition metals missed by 0.4 eV per atom on average, and a compound carries its elements' errors in proportion.", "The states at the Fermi level are averaged over about 0.1 eV.", "A label such as Hf1 counts that element's sites, in the structure's order.", "The formation energy is relative to hcp Hf, fcc Pt and black P (measured enthalpies usually start from red P or else from white P, which lies higher).", "Our list of phases has no other structure of this formula, so none was compared."], "values": {"formation_energy_eV_per_atom": -1.223, "energy_above_hull_meV_per_atom": 106, "cohesive_energy_eV_per_atom": 6.67, "band_gap_eV": 0.0, "states_at_fermi_level_per_eV_per_atom": 0.33, "unenhanced_sommerfeld_coefficient_mJ_per_K2_per_mol_of_atoms": 0.77, "density_g_per_cm3": 13.6, "volume_Å3_per_atom": 17.79, "magnetic_order": "none", "formation_energy_with_spin_orbit_eV_per_atom": -1.225, "band_gap_with_spin_orbit_eV": 0.0, "states_at_fermi_level_with_spin_orbit_per_eV_per_atom": 0.33, "dimensions_of_bonding": 3, "is_polar": false, "nearest_neighbours_Å": {"Pt–P": 2.52, "Hf–P": 2.63, "Hf–Pt": 2.7}, "neighbours": {"Hf1": "4 Pt (1 at 2.70, 2 at 2.76 and 1 at 2.92 Å), 3 P (2 at 2.72 and 1 at 3.16 Å) and 9 Hf at 3.37 to 3.78 Å", "Hf2": "4 P (1 at 2.63, 2 at 2.67 and 1 at 3.05 Å), 3 Pt (2 at 2.82 and 1 at 2.99 Å) and 9 Hf at 3.34 to 3.78 Å", "Pt": "2 P at 2.52 Å and 7 Hf at 2.70 to 2.99 Å", "P": "2 Pt at 2.52 Å and 7 Hf (5 at 2.63 to 2.72 and 2 at 3.05 to 3.16 Å)"}, "shortest_distances_of_other_pairs_Å": {"Pt–Pt": 3.68}, "lowest_mixture_of_other_formulas": [{"formula": "HfP", "space_group": "P6_3/mmc", "share_of_atoms": 0.5, "formation_energy_eV_per_atom": -1.437, "structure_is_from": "the Materials Project"}, {"formula": "HfPt", "space_group": "Cmcm", "share_of_atoms": 0.5, "formation_energy_eV_per_atom": -1.221, "structure_is_from": "the Materials Project"}], "energy_above_that_mixture_meV_per_atom": 106}, "structure": {"cell": {"a": 5.338, "b": 3.676, "c": 7.698, "beta": 109.57}, "sites": [["Hf", "2e", 0.2177, 0.25, 0.4183], ["Hf", "2e", 0.7222, 0.25, 0.9332], ["Pt", "2e", 0.638, 0.25, 0.2981], ["P", "2e", 0.1169, 0.25, 0.8006]], "relaxed_in": "r²SCAN", "before_relaxation": {"source": "a calculated one from the Alexandria database", "space_group": "P2_1/m", "cell": {"a": 5.364, "b": 3.688, "c": 7.714, "beta": 109.74}, "sites": [["Hf", "2e", 0.2175, 0.25, 0.4172], ["Hf", "2e", 0.7237, 0.25, 0.9329], ["Pt", "2e", 0.637, 0.25, 0.2975], ["P", "2e", 0.1168, 0.25, 0.7997]]}}, "notes_on_the_results": {"notes": ["Through its 3 P, Hf1 shares edges with 3 Hf, and corners with 12 Hf (Hf–P–Hf 78 to 156°). Through its 4 P, Hf2 shares edges with 5 Hf, and corners with 14 Hf (Hf–P–Hf 78 to 156°). That count leaves out Pt.", "The relaxed crystal is itself among the listed phases, one built by analogy with a form of Hf₂NiP.", "No lower state came from starting with parallel spins."]}, "run_times": {"relaxation_and_ground_state": ["The learned potential PET-MAD, first guess at the structure, which DFT may not use (8 atoms): 13 s on 4 vCPUs (AMD EPYC).", "r²SCAN single point, 4 runs (8 atoms): from 9 s (240 k-points, light settings) to 17 s (240 k-points, spin-polarised, light settings) on 4 vCPUs (AMD EPYC), summing to 52 s.", "r²SCAN single point (8 atoms, 630 k-points): 11 s on 16 vCPUs (Intel Xeon).", "r²SCAN relaxation, 2 runs (8 atoms): 16 s (270 k-points, 7 steps) and 21 s (630 k-points, 5 steps) on 16 vCPUs (AMD EPYC).", "r²SCAN single point with band energies (8 atoms, 320 k-points, bands at 416 k-points): 16 s on 16 vCPUs (AMD EPYC).", "r²SCAN single point with density of states (8 atoms, 150 k-points, 1,200-point k-mesh for the density of states): 8 s on 16 vCPUs (AMD EPYC).", "r²SCAN+SOC single point with density of states (8 atoms, 150 k-points, 1,200-point k-mesh for the density of states): 45 s on 16 vCPUs (AMD EPYC).", "Together these used 36 vCPU-minutes."]}}